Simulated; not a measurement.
{"formula": "Rh2VSn", "space_group": "I4/mmm", "property": "vacancy", "of": {"defect": "Rh vacancy", "charge": 0}, "method": {"name": "r²SCAN supercell, relaxed in a fixed cell", "program": "dft", "known_error": "In 25 pure metals the vacancy's energy was 0.3 eV from the measured one on average and up to 1.1 eV off; no alloy or metallic compound was checked, and of magnetic compounds only two oxides, whose O vacancies were 0.3 and 0.9 eV too high."}, "notes": ["It is in an antiferromagnetic supercell of 80 atoms that repeats every 11.7 Å.", "In the compound the chemical potential of Rh is at most its element's, and wherever it is lower, the vacancy costs less by as much.", "The values leave out spin–orbit coupling.", "The remaining notes are on the crystal's structure and ground state.", "r²SCAN can give a metal moments that are too large, or that the real one lacks, and can choose the wrong order."], "caution": "The crystal's structure or ground state is in some doubt; see the notes after the results.", "structure": {"cell": {"a": 4.121, "c": 7.176}, "sites": [["Rh", "4d", 0, 0.5, 0.25], ["V", "2a", 0, 0, 0], ["Sn", "2b", 0, 0, 0.5]], "relaxed_in": "r²SCAN", "starting_structure": "a measured one from the Crystallography Open Database"}, "values": {"formation_energy_with_its_atom_put_in_its_element_eV": 1.8, "the_same_with_no_atom_moved_eV": 2.08, "element_as": "fcc Rh (space group Fm-3m)", "change_of_net_moment_muB": 0.0}, "ground_state": {"method": "r²SCAN", "program": "dft", "energy_above_hull_meV_per_atom": 0, "magnetic_order": "antiferromagnetic"}, "notes_on_the_results": {"notes": ["Relaxing moves the nearest atoms: 4 V by 0.03 Å inwards; 4 Sn by 0.14 Å inwards; 4 Rh by 0.08 Å outwards.", "The vacancy is set against the supercell relaxed without it, which lies 0.11 eV under the undistorted crystal. A learned potential (PET-OMat) gave DFT its first guess, and found no other low minimum by pushing the atoms around this vacancy.", "The remaining notes are on the crystal's structure and ground state.", "Learned potentials relaxed some other structures of this formula and put them higher, and DFT didn't calculate them, so one may still be lower."]}, "run_times": {"this_property": ["The learned potential PET-OMat, relaxations of a supercell with a vacancy (79 atoms, 1 defect position): 32 s on 16 vCPUs (AMD EPYC).", "r²SCAN relaxation in a fixed cell, 2 runs (16 k-points, spin-polarised, 5 steps): 5.4 min (80 atoms) and 5.9 min (79 atoms) on 16 vCPUs (AMD EPYC).", "r²SCAN single point, 2 runs (spin-polarised): 41 s (16 atoms, 625 k-points) and 6.4 min (79 atoms, 16 k-points) on 16 vCPUs (AMD EPYC).", "r²SCAN single point (16 atoms, 80 k-points, spin-polarised): 23 s on 4 vCPUs (AMD EPYC).", "r²SCAN single point, 2 runs (5×5×5 k-mesh, spin-polarised): 11 min (79 atoms) and 13 min (80 atoms) on 32 vCPUs (Intel Xeon).", "Together these used 18 vCPU-hours.", "Its runs, timed or not, include those on the perfect crystal, but not any shared ones behind its element's energy."]}}